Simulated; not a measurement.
{"material": "amorphous SiO₂/largely crystalline HfO₂ with an oxide layer of 50% C and 50% Y", "family": "dipole layers between amorphous silica and largely crystalline hafnia", "design": {"dopant": "Y", "codopant": "C", "share": 50}, "added_cations_1e14_per_cm2": {"C": 3.63, "Y": 3.63}, "method": "Learned potentials made this structure. NEP89 quenched the two films, and PET-MAD relaxed them, and then, with every mass set to 25 u, melted the middle of the stack at 5000 K, held it at 3200 K for 4.5 ps, cooled it to 1400 K in 9 ps and then to 100 K, and relaxed it. r²SCAN at 500 eV (PAW, Γ point, dipole correction) then relaxed it for up to 12 steps, towards 0.12 eV/Å. Atoms tagged 0 stayed where the potentials put them, and those tagged 2 moved as one body. The undoped stacks' and crystalline oxides' values were calculated beforehand in the DFT code, with the same PAW files. A threshold shift is the vacuum step of a blank, which is the same stack with a layer of HfO₂, less this stack's. In trials with C alone, no chain of bonds joined the silica to the hafnia in 12 of 16 cells. The shift of such a cell is that of two separate faces with the oxide between them, and not of a bonded gate stack. About half of the carbon was free CO₂.", "check_against_measurements": "This method missed its check: for six elements, differences between mean shifts were 0.32 V off, where 0.25 was allowed and predicting no change gives 0.44. That supports a large change's direction, and not its size. The other quantities are unchecked. No measured shift was compared for C. Measured with Y alone, in other stacks: −0.14 V for 0.1 nm of its oxide, and −0.22 V for 0.7 nm (Zheng et al., IEEE Transactions on Electron Devices, 2022).", "limits": "There is no silicon channel, gate metal or fixed charge, and the layer was put at the interface by hand. The potentials have no explicit long-range electrostatics. PET-MAD's energies favour large dipoles more than r²SCAN's do, so it probably exaggerates differences between layers. The slab's free faces can set its gap. The melt's height is fixed by an assumed volume for each oxide, which the added thickness mostly repeats.", "note": "This is one small glass. Its step scatters from glass to glass by 0.6 to 1.2 V, depending on the layer, so only the mean of many is a prediction. A state's shares are as the DFT code divides it among the atoms, and another division would give other shares.", "zero_of_the_shifts": "The blank only adds HfO₂ to HfO₂, which should shift nothing, yet its vacuum step lies 0.26 ± 0.05 V from that of the stack with no layer, for an unknown cause. So the zero of these shifts is unsure by about that much, and those from the blank were mostly more negative than the measured ones.", "threshold_shift_of_all_cells_V": {"mean": -0.481, "standard_error": 0.088, "cells": 124, "mean_from_the_stack_with_no_layer": -0.215}, "r2SCAN": {"vacuum_step_hafnia_less_silica_eV": 0.375, "slab_gap_eV": 4.498, "highest_filled_state_shares": {"Si": 0.0, "O": 0.95, "Hf": 0.04, "Y": 0.0, "C": 0.0}, "lowest_empty_state_shares": {"Si": 0.02, "O": 0.42, "Hf": 0.48, "Y": 0.07, "C": 0.01}, "threshold_shift_V": -0.771, "largest_force_left_eV_per_angstrom": 0.12, "dopants": {"C": {"effective_coordination_number": 2.49, "oxygen_bond_angstrom": 1.222, "share_of_its_oxygens_on_Si": 0.0, "share_of_its_oxygens_on_Hf": 0.6}, "Y": {"effective_coordination_number": 5.1, "oxygen_bond_angstrom": 2.263, "share_of_its_oxygens_on_Si": 0.57, "share_of_its_oxygens_on_Hf": 0.57}}, "Si_O_Si_bridges": 42, "oxygens_on_one_Si": 12, "O_O_bonds": 0}, "structure_from_the_learned_potentials": {"cell_angstrom": [10.5, 10.5, 31.0], "elements": "Si O O Si Si Si Si O O Si Si O Si O O O O O O Si O O Si O O O O Si O Si O Si O O O O O O Si O O O Si O Si O Si Si O Si O Si Si O O Si O O O O O O O Si O Si O O O O O O O O O O Hf O O O O O O Hf Hf O Hf Hf Hf Hf O Hf O O Hf Hf Hf O O O O O O Hf Hf O O O O O O O Hf O O Hf O O O O O Hf O Hf O O O O O O O Hf O Hf O Hf Hf O O O Hf O Hf Hf Y Y O Y C O C O O C O O O O C O O O Y O O O", "tags": "1110011111001010100011011001101010001010101110000111001010011011011101011112112112111111121112112111212211211121221112212111221212211211211122111111111111111111111111", "positions_angstrom": [[2.306, 9.446, 15.428], [3.971, 4.153, 11.017], [3.039, 8.505, 11.907], [3.596, 3.694, 6.777], [5.059, 10.08, 8.597], [7.535, 4.645, 12.527], [3.03, 4.858, 15.227], [9.38, 0.296, 12.362], [0.0, 2.707, 14.807], [1.658, 9.248, 12.351], [6.963, 6.134, 8.365], [6.933, 4.547, 8.655], [9.553, 9.645, 11.257], [4.485, 0.013, 5.387], [6.474, 4.541, 13.722], [4.47, 0.942, 7.901], [1.682, 0.323, 11.772], [0.477, 1.61, 8.044], [4.698, 9.013, 7.449], [1.615, 8.083, 7.236], [3.249, 4.784, 13.596], [10.049, 3.373, 10.936], [4.222, 6.594, 6.73], [1.506, 4.97, 11.598], [7.434, 3.805, 11.123], [10.227, 4.294, 7.386], [6.672, 10.283, 8.764], [4.44, 9.23, 11.493], [2.445, 2.574, 12.455], [5.058, 1.201, 6.384], [8.893, 3.913, 13.242], [3.952, 9.093, 5.986], [9.917, 10.369, 9.845], [4.401, 7.62, 5.45], [2.312, 8.982, 6.027], [0.42, 6.954, 7.164], [1.852, 5.92, 15.595], [8.428, 6.353, 7.662], [4.218, 3.1, 9.767], [5.656, 6.439, 7.473], [0.317, 8.658, 11.707], [4.059, 3.789, 8.325], [3.012, 1.244, 11.623], [3.284, 1.806, 10.146], [7.139, 3.251, 9.607], [4.502, 2.638, 5.933], [7.608, 0.792, 7.865], [0.862, 3.185, 7.861], [8.03, 2.126, 8.736], [7.113, 7.542, 11.216], [3.752, 8.751, 15.616], [0.471, 4.537, 10.378], [9.959, 5.845, 7.903], [2.048, 3.235, 6.761], [8.269, 8.661, 11.182], [10.395, 0.1, 8.298], [6.812, 7.027, 9.714], [1.39, 3.783, 9.288], [3.802, 5.15, 6.129], [4.365, 9.553, 9.922], [4.248, 0.276, 12.14], [8.996, 0.065, 7.436], [2.838, 3.359, 15.837], [2.823, 4.204, 12.168], [0.916, 9.347, 8.037], [9.181, 3.666, 14.871], [5.714, 2.513, 9.845], [5.745, 8.319, 11.803], [6.688, 1.162, 6.549], [10.256, 5.769, 9.548], [2.917, 7.122, 7.645], [7.594, 6.26, 12.117], [3.442, 8.527, 18.469], [4.809, 1.954, 14.188], [9.792, 8.369, 18.407], [6.762, 0.347, 25.613], [5.044, 9.905, 18.136], [1.462, 0.344, 18.558], [8.692, 6.124, 23.973], [1.206, 2.96, 18.4], [3.378, 4.118, 19.022], [9.956, 4.083, 23.232], [0.31, 5.965, 20.711], [7.631, 3.506, 20.195], [2.864, 8.918, 20.409], [8.882, 10.069, 20.844], [7.392, 1.618, 17.227], [6.834, 10.243, 20.788], [0.095, 2.476, 22.17], [5.29, 5.924, 24.483], [9.227, 7.595, 21.823], [5.596, 2.474, 22.498], [0.83, 8.907, 20.665], [3.602, 9.515, 24.441], [10.224, 10.193, 19.256], [10.379, 6.007, 22.713], [7.629, 7.702, 23.267], [2.968, 0.209, 21.246], [9.225, 8.242, 15.038], [6.702, 8.239, 21.523], [6.674, 4.925, 25.457], [9.402, 3.116, 20.771], [0.394, 7.624, 23.737], [5.522, 9.966, 24.423], [9.298, 6.978, 19.773], [4.98, 9.649, 20.122], [7.436, 2.79, 23.523], [6.232, 6.183, 22.785], [6.899, 0.132, 18.708], [3.377, 7.878, 21.968], [2.014, 2.587, 23.358], [0.66, 1.094, 20.799], [2.766, 0.658, 23.185], [6.088, 7.994, 24.593], [8.006, 2.764, 15.575], [3.197, 7.219, 16.882], [6.77, 1.416, 13.084], [6.408, 0.379, 22.806], [4.648, 4.21, 23.46], [7.895, 5.614, 20.386], [3.536, 6.655, 24.985], [2.936, 4.127, 22.429], [7.612, 3.216, 18.286], [1.117, 4.813, 19.219], [8.571, 9.381, 23.884], [9.915, 0.915, 23.328], [9.902, 5.55, 18.403], [8.927, 2.511, 25.562], [9.342, 0.857, 17.612], [1.863, 5.75, 22.95], [4.482, 1.401, 24.009], [4.14, 1.89, 16.451], [2.403, 0.537, 15.81], [8.204, 1.039, 24.444], [3.866, 2.507, 21.397], [10.207, 9.405, 22.547], [8.328, 4.166, 24.658], [3.88, 1.211, 18.329], [1.932, 6.288, 18.178], [6.061, 4.199, 21.237], [2.486, 7.782, 23.741], [1.481, 9.714, 23.489], [6.072, 6.283, 20.819], [2.367, 1.833, 19.836], [10.439, 6.712, 16.621], [0.724, 1.7, 16.768], [7.132, 7.577, 19.024], [10.41, 2.116, 12.56], [6.781, 7.402, 17.793], [5.617, 3.084, 16.715], [8.225, 8.74, 14.699], [1.565, 3.572, 20.926], [4.314, 5.648, 15.942], [4.079, 5.001, 19.578], [1.431, 8.44, 16.382], [1.617, 9.365, 13.948], [6.712, 1.795, 20.84], [7.243, 9.24, 14.377], [5.801, 1.68, 13.634], [9.164, 5.098, 15.584], [3.827, 5.424, 20.79], [7.416, 6.614, 17.03], [6.567, 4.788, 15.885], [5.763, 8.047, 17.336], [5.052, 5.616, 18.995], [5.696, 0.518, 16.475]]}, "structure_after_r2SCAN": {"cell_angstrom": [10.5, 10.5, 31.0], "elements": "Si O O Si Si Si Si O O Si Si O Si O O O O O O Si O O Si O O O O Si O Si O Si O O O O O O Si O O O Si O Si O Si Si O Si O Si Si O O Si O O O O O O O Si O Si O O O O O O O O O O Hf O O O O O O Hf Hf O Hf Hf Hf Hf O Hf O O Hf Hf Hf O O O O O O Hf Hf O O O O O O O Hf O O Hf O O O O O Hf O Hf O O O O O O O Hf O Hf O Hf Hf O O O Hf O Hf Hf Y Y O Y C O C O O C O O O O C O O O Y O O O", "tags": "1110011111001010100011011001101010001010101110000111001010011011011101011112112112111111121112112111212211211121221112212111221212211211211122111111111111111111111111", "positions_angstrom": [[2.226, 9.59, 15.314], [3.94, 4.187, 10.97], [3.029, 8.522, 11.883], [3.596, 3.694, 6.777], [5.059, 10.08, 8.597], [7.526, 4.738, 12.463], [2.983, 5.033, 15.098], [9.413, 0.281, 12.375], [-0.065, 2.802, 14.693], [1.637, 9.274, 12.272], [6.963, 6.134, 8.365], [6.933, 4.547, 8.655], [9.552, 9.666, 11.234], [4.485, 0.013, 5.387], [6.464, 4.647, 13.648], [4.47, 0.942, 7.901], [1.681, 0.338, 11.673], [0.477, 1.61, 8.044], [4.698, 9.013, 7.449], [1.615, 8.083, 7.236], [3.252, 4.907, 13.482], [9.984, 3.332, 10.833], [4.222, 6.594, 6.73], [1.428, 4.934, 11.591], [7.409, 3.87, 11.087], [10.227, 4.294, 7.386], [6.672, 10.283, 8.764], [4.429, 9.256, 11.495], [2.446, 2.596, 12.432], [5.058, 1.201, 6.384], [8.901, 4.043, 13.13], [3.952, 9.093, 5.986], [9.911, 10.416, 9.837], [4.401, 7.62, 5.45], [2.312, 8.982, 6.027], [0.42, 6.954, 7.164], [1.82, 6.119, 15.412], [8.428, 6.353, 7.662], [4.223, 3.107, 9.764], [5.656, 6.439, 7.473], [0.317, 8.659, 11.603], [4.059, 3.789, 8.325], [3.007, 1.264, 11.605], [3.291, 1.818, 10.129], [7.142, 3.257, 9.602], [4.502, 2.638, 5.933], [7.608, 0.792, 7.865], [0.862, 3.185, 7.861], [8.03, 2.126, 8.736], [7.104, 7.6, 11.174], [3.668, 8.886, 15.474], [0.425, 4.515, 10.354], [9.959, 5.845, 7.903], [2.048, 3.235, 6.761], [8.246, 8.726, 11.122], [10.395, 0.1, 8.298], [6.797, 7.059, 9.683], [1.39, 3.783, 9.288], [3.802, 5.15, 6.129], [4.354, 9.577, 9.92], [4.232, 0.296, 12.144], [8.996, 0.065, 7.436], [2.74, 3.534, 15.68], [2.794, 4.229, 12.122], [0.916, 9.347, 8.037], [9.131, 3.785, 14.759], [5.718, 2.518, 9.851], [5.74, 8.351, 11.776], [6.688, 1.162, 6.549], [10.243, 5.768, 9.538], [2.917, 7.122, 7.645], [7.623, 6.34, 12.06], [3.337, 8.689, 18.335], [4.841, 2.192, 14.002], [9.66, 8.592, 18.242], [6.564, 0.629, 25.422], [4.906, 10.105, 17.96], [1.341, 0.529, 18.43], [8.494, 6.406, 23.782], [1.022, 3.169, 18.245], [3.211, 4.339, 18.839], [9.758, 4.365, 23.041], [0.118, 6.213, 20.536], [7.44, 3.771, 19.974], [2.704, 9.179, 20.229], [8.703, 10.351, 20.657], [7.278, 1.789, 17.06], [6.65, 10.512, 20.618], [-0.103, 2.756, 21.99], [5.092, 6.206, 24.292], [9.028, 7.861, 21.626], [5.404, 2.769, 22.304], [0.67, 9.163, 20.514], [3.404, 9.797, 24.25], [10.079, 10.406, 19.111], [10.178, 6.288, 22.534], [7.43, 7.984, 23.076], [2.794, 0.466, 21.063], [9.175, 8.353, 14.852], [6.517, 8.504, 21.319], [6.476, 5.207, 25.266], [9.203, 3.414, 20.583], [0.196, 7.907, 23.546], [5.324, 10.248, 24.232], [9.106, 7.213, 19.588], [4.8, 9.928, 19.942], [7.238, 3.072, 23.332], [6.044, 6.454, 22.592], [6.742, 0.356, 18.54], [3.215, 8.148, 21.783], [1.816, 2.869, 23.167], [0.495, 1.37, 20.635], [2.568, 0.941, 22.994], [5.89, 8.276, 24.402], [7.931, 2.88, 15.401], [3.149, 7.368, 16.773], [6.8, 1.589, 12.916], [6.209, 0.661, 22.614], [4.45, 4.493, 23.268], [7.672, 5.871, 20.167], [3.337, 6.937, 24.794], [2.729, 4.415, 22.258], [7.512, 3.428, 18.069], [0.9, 5.022, 19.064], [8.372, 9.663, 23.693], [9.716, 1.197, 23.137], [9.708, 5.776, 18.24], [8.729, 2.793, 25.371], [9.222, 1.038, 17.451], [1.665, 6.032, 22.759], [4.284, 1.683, 23.818], [4.042, 2.071, 16.273], [2.323, 0.689, 15.638], [8.006, 1.322, 24.252], [3.666, 2.768, 21.222], [10.014, 9.681, 22.381], [8.13, 4.448, 24.467], [3.73, 1.426, 18.136], [1.741, 6.464, 17.974], [5.844, 4.472, 21.014], [2.287, 8.065, 23.55], [1.283, 9.996, 23.298], [5.854, 6.541, 20.635], [2.226, 2.086, 19.686], [10.396, 6.899, 16.489], [0.639, 1.837, 16.655], [6.992, 7.858, 18.804], [10.384, 2.146, 12.51], [6.648, 7.64, 17.58], [5.527, 3.238, 16.568], [8.158, 8.849, 14.557], [1.375, 3.83, 20.753], [4.267, 5.79, 15.823], [3.858, 5.27, 19.38], [1.364, 8.624, 16.299], [1.523, 9.447, 13.85], [6.525, 2.076, 20.639], [7.162, 9.35, 14.27], [5.845, 1.9, 13.474], [9.131, 5.204, 15.491], [3.599, 5.687, 20.592], [7.303, 6.844, 16.839], [6.538, 4.939, 15.814], [5.614, 8.25, 17.116], [4.79, 5.946, 18.78], [5.572, 0.686, 16.286]]}, "run_times": ["melt and quench of 2 cells with the learned potential PET-MAD, 64 runs (166 atoms): 2,106 to 6,745 s each on 4 vCPUs (AMD EPYC, Intel Xeon).", "r²SCAN relaxation, 125 runs (166 atoms): 161 to 999 s each on 16 vCPUs (AMD EPYC, Intel Xeon).", "HSE06 single point, 4 runs (166 atoms): 435 to 1,223 s each on 16 vCPUs (AMD EPYC, Intel Xeon)."]}